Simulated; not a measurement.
{"formula": "TiSiTe3", "space_group": "R-3", "property": "one free layer's structure and bands, and the energy to peel it off the crystal", "method": {"name": "r²SCAN+rVV10, with HSE06 for the gap that is marked so", "program": "dft", "known_error": "Layers with moments or a Hubbard U are all but untested against measurement, and in our tests of r²SCAN+rVV10 on others its exfoliation energies lay within the wide scatter of measurements for three crystals and 35% under the one measurement for a fourth, the gaps of 11 monolayers were on average a fifth narrower than tunnelling spectra give on a substrate (which itself narrows them), and the ionisation energies of three dichalcogenides were within 0.15 eV of the usual values on a substrate, so that with the narrow gaps their affinities came out 0.4 to 0.6 eV too large, while wide-gap BN's ionisation energy was 1.5 eV too small. Those tests were all without HSE06."}, "notes": ["Those differ slightly, which adds to the error of any difference between the runs, and can by itself fail a check.", "The gap is called direct or indirect in the zone of the layer's magnetic cell.", "X lies along the layer's a, and Y along its b.", "Here k is in the reciprocal vectors of the layer's cell.", "The layer's other figures leave out spin–orbit coupling.", "The free layer keeps the order of spins that it has within the crystal, and no other was tried.", "The crystal's spins or orbitals distort it. The bulk structure given here averages that out, but the layer keeps it, and its strain and contacts are counted from the distorted crystal.", "The shortest contact between the crystal's layers is Te–Te.", "The layer was relaxed with about 14 Å of vacuum between its images, keeping its symmetry, and wasn't tested for distortions or unstable vibrations. Its cell is converged to about 0.3% by its stress, with any steps made between relaxations in fixed cells.", "The space group and the ground state are the bulk crystal's, as are the sizes of the errors in the later notes, though their warnings about the method hold for the layer too.", "The remaining notes are on the crystal's structure and ground state.", "Without a U, the gap in r²SCAN+rVV10 of a compound with moments on an open d shell can be several times too narrow.", "r²SCAN+rVV10 can choose the wrong magnetic order, or give one to a crystal that really has none."], "caution": "Some of these results are doubtful; see the notes after them.", "values": {"exfoliation_energy_meV_per_Å2": 18.3, "exfoliation_energy_meV_per_atom": 74, "layer_band_gap_eV": 0.38, "layer_gap_is_direct": null, "layer_least_direct_gap_eV": 0.42, "layer_least_direct_gap_at": "a point near k = (0.21, 0.5)", "layer_band_gap_hse06_eV": 0.68, "layer_band_gap_with_spin_orbit_eV": 0.38, "layer_ionisation_energy_eV": 5.09, "layer_electron_affinity_eV": 4.71, "layer_magnetic_order": "antiferromagnetic", "layer_thickness_between_outermost_nuclei_Å": 3.64, "layer_strain_when_freed_percent": -0.2, "layer_spacing_in_the_crystal_Å": 7.03, "shortest_contact_between_layers_Å": 4.07}, "structure": {"free_layer": {"layer_group_in_its_standard_setting": "c2/m11", "cell": {"a": 6.813, "b": 11.912, "gamma": 90.0}, "columns": ["element", "x", "y", "height_Å", "moment_within_its_sphere_μB"], "atoms": [["Ti", 0.0, 0.1717, 0.0, 0.83], ["Ti", 0.0, 0.8283, 0.0, -0.83], ["Ti", 0.5, 0.3283, 0.0, 0.83], ["Ti", 0.5, 0.6717, 0.0, -0.83], ["Si", 0.0035, 0.5, -1.14, 0.0], ["Si", 0.5035, 0.0, -1.14, 0.0], ["Si", 0.4965, 0.0, 1.14, 0.0], ["Si", 0.9965, 0.5, 1.14, 0.0], ["Te", 0.3259, 0.176, -1.821, -0.03], ["Te", 0.3259, 0.824, -1.821, 0.03], ["Te", 0.8259, 0.324, -1.821, -0.03], ["Te", 0.8259, 0.676, -1.821, 0.03], ["Te", 0.3587, 0.5, -1.779, 0.0], ["Te", 0.8587, 0.0, -1.779, 0.0], ["Te", 0.1413, 0.0, 1.779, 0.0], ["Te", 0.6413, 0.5, 1.779, 0.0], ["Te", 0.1741, 0.324, 1.821, -0.03], ["Te", 0.1741, 0.676, 1.821, 0.03], ["Te", 0.6741, 0.176, 1.821, -0.03], ["Te", 0.6741, 0.824, 1.821, 0.03]], "relaxed_in": "r²SCAN+rVV10"}, "bulk_crystal": {"cell": {"a": 6.86, "c": 21.079}, "sites": [["Ti", "6c", 0, 0, 0.1662], ["Si", "6c", 0, 0, 0.4458], ["Te", "18f", 0.0011, 0.3542, 0.4147]], "relaxed_in": "r²SCAN+rVV10", "starting_structure": "a calculated one from the Alexandria database"}}, "ground_state": {"method": "r²SCAN+rVV10", "program": "dft", "energy_above_hull_meV_per_atom": 31, "magnetic_order": "antiferromagnetic", "kind_of_order_is_decided_in_this_method": false}, "notes_on_the_results": {"notes": ["The layer's gap comes out indirect, with its valence top at a point near k = (0.21, 0.5) and its conduction bottom at a point 0.7 of the way from Γ to X, but by under 0.1 eV, too little for the method to settle.", "In HSE06, by the DFT code, at the same positions and without spin–orbit coupling, the layer's gap is 0.68 eV. The crystal's gap in HSE06 is 1.10 eV.", "In the DFT code's r²SCAN+rVV10, the layer's gap is 0.38 eV with spin–orbit coupling and 0.38 eV without. The gaps alone don't show whether it has inverted the bands. The run with the coupling was started with the spins along the layer's normal.", "The cell given is the layer's magnetic one, with 2 times the area of its chemical cell.", "The remaining notes are on the crystal's structure and ground state.", "The magnetic order is undecided, since the states that were compared may fill their orbitals differently.", "In its magnetic order, a distortion strains the crystal by up to 0.7% and shifts atoms by up to 0.06 Å, which is averaged out in the structure that is given."]}, "run_times": {"this_property": ["r²SCAN+rVV10 single point, 11 runs (20 atoms, spin-polarised): from 18 s (15 k-points, cell with vacuum) to 2.3 min (90 k-points) on 16 vCPUs (AMD EPYC), summing to 11 min.", "r²SCAN+rVV10 relaxation in a fixed cell, 5 runs (20 atoms, 15 k-points, spin-polarised, cell with vacuum): from 18 s to 36 s (both of those: 5 steps) on 16 vCPUs (AMD EPYC), summing to 2.3 min.", "r²SCAN+rVV10 single point with band energies, 7 runs (20 atoms, spin-polarised, cell with vacuum): from 35 s (12 k-points, bands at 13 k-points) to 1.7 min (15 k-points, bands at 59 k-points) on 16 vCPUs (AMD EPYC), summing to 7.9 min.", "HSE06 single point with band energies, 2 runs (20 atoms, spin-polarised): 1.9 min (4 k-points, bands at 4 k-points, cell with vacuum) and 4.2 min (18 k-points, bands at 8 k-points) on 32 vCPUs (AMD EPYC).", "PBEsol+U single point, 2 runs (20 atoms, 4 k-points, spin-polarised, cell with vacuum): 29 to 30 s each on 4 vCPUs (AMD EPYC).", "PBEsol+U search for the lowest filling of the orbitals (20 atoms, 4 k-points, spin-polarised, cell with vacuum, light settings): 3.2 min on 4 vCPUs (AMD EPYC).", "HSE06 single point with band energies (20 atoms, 4 k-points, bands at 4 k-points, spin-polarised, cell with vacuum): 33 min on 32 vCPUs (AMD EPYC).", "r²SCAN+rVV10+SOC single point with band energies, 2 runs (20 atoms, 12 k-points, cell with vacuum): 21 min (bands at 13 k-points) and 30 min (with a search for the band edges over many further k-points) on 16 vCPUs (AMD EPYC).", "Together these used 41 vCPU-hours."]}}